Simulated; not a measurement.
{"film": "amorphous In–Ge oxide (In:Ge = 5:1)", "defect": "one added H", "series": "Added H atoms in amorphous In–Ge oxide (In:Ge = 5:1), from site to site", "method": "Plane-wave PAW DFT in our DFT code, at the one k-point (¼, ¼, ¼) and at the film's own fixed lattice. r²SCAN found the structures, with the middle of a smooth cutoff at 330 eV in the searches and then at 540 eV. HSE06, DD-PBE0 and HISS are single points at those structures, at 510 eV. DD-PBE0 has 1/ε∞ = 0.26 of exact exchange, by the film's calculated ε∞, and HISS is a double range-separated hybrid. An even number of electrons was relaxed without spin, and then tested for a lower magnetic state in r²SCAN, but in the hybrids only at saddles with a narrow gap. \"HSE06, relaxed\" is no single point, but has each structure converged again in HSE06. At each charge DFT relaxed starting structures about the site, and for a full shell that stayed there a learned potential proposed more. The lowest form at the site was taken, which needn't be the lowest in the cell. Where hops were searched, it then settled, step by step, into any lower minimum that it reaches with its electrons kept, either over less than 0.2 eV or, if that minimum is no hop away, by a way no higher than its lowest hop. Values are for the settled form unless they say otherwise. H was searched throughout one sphere, of radius 3.5 Å about an O, so its forms lie at different places. At +1 it's a hydroxyl. At −1 it was searched as H⁻ on metal, and separately as a hydroxyl beside two electrons that metals trap within 4.2 Å of the H, and a level takes the lower of those in each method unless it says otherwise. That second search mostly began by drawing two metals together as the O between them made way, or by making room for a lone pair on any Sn, Sb or Ge. It had no learned potential, hops or settling, so how fast its form arises is unknown, and charge 0 wasn't started from it. A formation energy has the Fermi level at the conduction edge, counts O from ½O₂ and H from ½H₂ at rest, and has Kumagai and Oba's correction for a charge's images. A level (q/q′) is the Fermi level at which those charges tie. Levels are counted from the same method's conduction edge in the perfect cell, with its atoms at rest, so a negative one is in the gap and a positive one in the band. That edge is at Γ, from a 2×2×2 mesh. Electrons that spread over more than a quarter of the atoms are the band's, and give no value. Atoms' shares and charges, lengths and harmonic wavenumbers are r²SCAN's. A free energy adds the ideal gas and three modes for each atom that comes or goes, and no other change in the film's vibrations or edges. To see whether the glass itself had relaxed, each full shell's form was undone, with any missing O put back in the best of up to 25 holes. A form one hop away wasn't, and may include such a gain. It's the end of one of the lowest few hops, and others may end lower. A metal counts as bonded to O and to H within 2.65 and 2.45 Å for In and 2.35 and 2.1 Å for Ge. A bond to O is broken or made if it passes that by 0.15 Å on both sides. Coordinates are in Å from the O, the vacant site, the H or the middle of two H.", "film's_making": "The film is modelled by 6 cubic and periodic cells of 155 atoms, with no surface and no hydrogen of their own. They're fully oxidised (In at +3, Ge at +4), so no cation dopes them, and they have no carriers. A learned potential cooled each from a melt, at 30 K/ps from 1,900 to 700 K, at no pressure. Its cations began mixed at random, and cells so small can't show whether they would separate. 1 more of this film's cells was dropped for beginning to crystallise. r²SCAN relaxed the cells to zero pressure, though a cube keeps a shear stress, mostly of 1 to 2 GPa, and aged them: it put a vacancy (neutral, and +2) or a proton at each O, or a hydride beside each metal atom, relaxed, undid that and relaxed again, and kept forms that were over 0.04 eV lower with no O–O or metal–metal bond. A wider search can still find lower ones. A sputtered or ALD film isn't made so, and its structure may differ.", "known_errors": "A random sample of defects was repeated, across some tens of amorphous oxides of In or Sn with various other cations. At the same structures, 34 r²SCAN levels differed in VASP by 0.03 eV, and 70 formation energies by 0.05 (root mean squares; 2 and 4% of the gap). From each method's conduction edge, 136 levels lay on average 0.53 eV higher in r²SCAN than in the RPA with G₀W₀'s edge, and 0.38 higher in HSE06 (20 and 14% of G₀W₀'s gap). DD-PBE0's and HISS's differed from the RPA's by 2 and 4% of it (root mean squares), though their gaps are 19 and 23% wider. None of those was a one-electron level, or that of a hydroxyl's own search. At 16 sites in ten oxides with other cations than In, Ga and Zn, about 50% more starts were added to r²SCAN's search for a hydroxyl at −1. Fourteen kept their energy within 0.05 eV. One came out 0.09 eV higher, and one 0.74 lower, which lowers its level by about a third of r²SCAN's gap. The following tests are of the same methods in amorphous In–Ga–Zn oxides. At 34 sites r²SCAN's search was repeated with twice the effort and another seed. Of their 60 forms, 49 kept their energy within 0.05 eV. Seven came out lower, by up to 0.4 eV (about 30% of r²SCAN's gap), and four higher, by up to 0.75. Forms in five compositions were relaxed again in cells eight times as large, in r²SCAN at the lower cutoff and with no new search. Some bare vacancies then gave their electrons to the band, and fell by 0.4 to 1.5 eV (30% of r²SCAN's gap or more), so the small cell can hold forms that a film wouldn't. They were all three neutral ones whose filled level lay within 0.3 eV of the conduction edge, three of 13 from there to 0.7, and seven of nine at +1 within 0.6, but none of 13 deeper forms. With electrons kept at the defect, 39 levels moved by 0.05 eV (root mean square; 4% of that gap), and 81 formation energies by 0.06, but 20 others, in which more than five atoms move over 0.5 Å, by 0.18 (15%). Those tests were made before the hydroxyl was searched at −1. With about twice the starts its energy stayed within 0.05 eV at 17 of 24 sites, fell at six, by up to 0.3 eV (about 25% of r²SCAN's gap), and rose at one, by 0.4. A site then also starts from the whole cell's other minima, which lowered about one in eight, by a median of 0.3 eV and up to 1.2. Others may be missed by as much. In cells eight times as large, 20 forms with two electrons trapped beside one H were relaxed again too. Five of the nine whose filled level lay over r²SCAN's conduction edge or within 0.3 eV of it gave them to the band, but none of 11 deeper ones. With their electrons kept, their levels moved by 0.05 eV (root mean square; 3% of r²SCAN's gap). With the hydroxyl, 13 r²SCAN levels differed in VASP by 0.02 eV (2% of the gap), and 11 lay on average 0.57 eV over the RPA's, HSE06's 0.36 over, DD-PBE0's 0.04 under and HISS's 0.06 over (19, 12, 1 and 2% of G₀W₀'s gap). The correction for images puts its whole charge at the H, which by a model of two point charges lowers its level by about 0.02 eV.", "lab_check": "Nothing that this method gives for defects in this film has been checked against measurements. Against six measured amorphous oxides with Sn or Mg, HSE06's gaps were on average 31% too narrow, and HISS's and DD-PBE0's 12 and 15% off (root mean squares). What follows is of the same method in oxides of In, Ga and Zn alone. We found no measured thermodynamic level or formation energy of this defect in an amorphous film, so those and their trends with composition are unchecked. r²SCAN and HSE06 make H a shallow donor in crystalline ZnO, In₂O₃ and β-Ga₂O₃, as H or muonium is observed to be, while DD-PBE0 and HISS put its (+1/−1) level 0.3 eV under β-Ga₂O₃'s conduction edge. In dense amorphous InGaZnO₄ each method makes the lowest H⁺ stabler than the lowest H⁻ up to the conduction edge, in all eight cells, and in HSE06 no neutral atom was stable at any of 58 sites, as measured carriers and muons imply. A hydroxyl beside two trapped electrons, which was searched after that check, is stabler than the cell's lowest H⁺ at the edge in one of them in DD-PBE0 and HISS, and in none in r²SCAN or HSE06. With no bar set, H⁻'s filled level there (at the 50 or so sites where it stood out from the valence band) was on average 27% shallower in HSE06 than a measured state that grows with H but may be OH's, and 3 to 6% deeper in HISS and DD-PBE0. Five of hydrogen's harmonic wavenumbers in crystalline ZnO and In₂O₃ were 5.3% from measured ones in r²SCAN (root mean square, with the stretches' anharmonicity taken out), which just misses our bar of 5%. HSE06's gap of amorphous InGaZnO₄ is 21% under measured ones, and DD-PBE0's and HISS's are 8 to 9% over.", "cell": {"atoms": "In50 Ge10 O95", "side_Å": 12.7, "film's_density_g/cm³": 6.45}, "site": "cell 6, site 130, an O that was chosen at random, apart from its cell's others", "cell's_gap_eV": {"r²SCAN": 1.12, "HSE06": 2.08, "DD-PBE0": 2.87, "HISS": 3.01, "HSE06, relaxed": 2.17}, "calculated_static_permittivity_in_the_correction": 15.0, "charges": [{"charge": "+1", "starting_structures": "57, of which 17 went to another place or bonding", "hydrogen_is": "a hydroxyl", "hydrogen": [{"nearest_O_Å": 1.011, "next_O_Å": 1.53, "between_those_O_Å": 2.52, "nearest_O's_metals": "In at 2.17 Å (5 O), In at 2.29 Å (6 O), In at 2.30 Å (6 O)", "Bader_charge_e": 0.62}], "from_the_chosen_site_Å": 3.85, "film's_change": {"furthest_move": "In by 0.29 Å"}, "atoms_within_3.5_Å_xyz": "H 0.00 0.00 0.00; O -0.98 -0.03 0.26; O 1.32 -0.08 -0.78; Ge 1.47 1.63 -1.13; In -1.07 -2.17 0.53; O 0.84 2.34 0.42; In -1.66 1.76 -1.02; O 0.78 -2.70 -0.28; In -2.06 0.59 2.19; In 1.27 -1.36 -2.45; O 0.09 2.29 -2.07; O 2.14 -0.36 2.29; In 2.36 -2.05 0.93; In 1.74 1.71 2.27; O -1.46 -1.59 2.56; O -1.62 0.13 -2.98; O -2.50 2.23 0.89", "H's_wavenumbers_cm⁻¹": [2810, 1301, 908], "formation_energy_eV": {"r²SCAN": -1.54, "HSE06": -1.4, "DD-PBE0": -1.06, "HISS": -1.02, "HSE06, relaxed": -1.37}, "of_which_the_images'_correction_in_r²SCAN_eV": 0.1, "to_add_for_a_free_energy_eV": {"for its H, against 0.05 bar of H₂": {"100 °C": 0.43, "250 °C": 0.55}}}, {"charge": "0", "searched_without": "any start from the hydroxyl beside trapped electrons, which with one electron may be a form too, and the lowest", "starting_structures": "2, of which 1 trapped their charge elsewhere in the film and 1 gave electrons to the conduction band", "no_form": "r²SCAN found none here, and the hybrids weren't tried."}, {"charge": "−1", "searched_as": "H⁻ on metal", "starting_structures": "45, of which 4 went to another place or bonding and 12 gave electrons to the conduction band", "hydrogen_is": "H on metal", "hydrogen": [{"nearest_O_Å": 2.363, "its_metals": "Ge at 1.61 Å (4 O), In at 2.07 Å (5 O)", "Bader_charge_e": -0.44}], "from_the_chosen_site_Å": 2.38, "film's_change": {"furthest_move": "O by 1.08 Å", "move_over_0.5_Å": "4 O and 1 Ge", "bonds_broken": "3 In–O", "bonds_made": "3 In–O and 2 Ge–O"}, "atoms_within_3.5_Å_xyz": "H 0.00 0.00 0.00; Ge -0.72 -1.43 -0.15; In 1.50 0.53 1.32; O -2.32 -0.45 0.06; O 0.07 -1.74 -1.72; O 2.44 -0.41 -0.36; O -0.03 -2.28 1.25; O -0.11 0.27 2.60; O 0.89 2.52 0.55; O -2.10 2.21 0.38; In -2.31 0.95 1.98; In -2.59 1.31 -1.48; In 1.91 -1.01 -2.50; O 1.42 1.09 -2.83; In 1.60 2.61 -1.44; O -2.00 -2.81 -0.43", "H's_wavenumbers_cm⁻¹": [1780, 968, 893], "formation_energy_eV": {"r²SCAN": 1.36, "HSE06": 1.31, "DD-PBE0": 0.98, "HISS": 1.07, "HSE06, relaxed": 1.26}, "of_which_the_images'_correction_in_r²SCAN_eV": 0.09, "to_add_for_a_free_energy_eV": {"for its H, against 0.05 bar of H₂": {"100 °C": 0.34}}}, {"charge": "−1", "searched_as": "a hydroxyl beside two trapped electrons", "starting_structures": "116, of which 13 went to another place or bonding, 61 gave electrons to the conduction band and 3 trapped their charge elsewhere in the film", "hydrogen_is": "a hydroxyl", "hydrogen": [{"nearest_O_Å": 0.975, "next_O_Å": 2.0, "between_those_O_Å": 2.93, "nearest_O's_metals": "Ge at 1.89 Å (3 O), In at 2.27 Å (6 O)", "Bader_charge_e": 0.61}], "trapped_electrons": {"in_a_bond_or_lone_pair_whose_level_is_mixed_with_r²SCAN's_highest_valence_state,_or_lies_under_it": "Ge with 3 O (and gains 0.83 e), In with 3 O (and gains 0.34 e)", "closest_of_those_metals": "Ge–In at 2.59 Å, against 3.37 in the perfect film"}, "from_the_chosen_site_Å": 2.87, "film's_change": {"furthest_move": "O by 1.92 Å", "move_over_0.5_Å": "4 O, 1 Ge and 1 In", "bonds_broken": "5 In–O and 1 Ge–O", "bonds_made": "3 In–O and 1 Ge–O"}, "atoms_within_3.5_Å_xyz": "H 0.00 0.00 0.00; O -0.12 0.66 -0.70; O 0.10 -0.68 1.88; Ge -1.76 0.48 -1.62; O -0.67 -2.64 -0.15; O 1.53 1.76 1.49; In 0.14 2.84 -0.09; In -1.78 0.33 2.25; Ge 1.36 0.37 2.56; O -1.42 2.31 1.22; O 2.93 -0.47 -0.68; In -2.72 -1.58 -0.39; In 2.69 1.29 -1.67; O 1.04 2.51 -2.09", "H's_wavenumbers_cm⁻¹": [3538, 1022, 689], "trapped_electrons'_Kohn–Sham_level_eV": {"HSE06": -1.72, "DD-PBE0": -2.48, "HISS": -2.5}, "formation_energy_eV": {"r²SCAN": 0.86, "HSE06": 0.81, "DD-PBE0": 0.48, "HISS": 0.61}, "of_which_the_images'_correction_in_r²SCAN_eV": 0.07, "relaxed_at_+1,_in_r²SCAN_at_the_lower_cutoff": {"over_the_form_given_at_+1_eV": 0.88, "film's_furthest_atom_from_its_first_place_Å": 0.92}}], "level_(+1/−1)_from_the_conduction_edge_eV": {"r²SCAN": 1.2, "HSE06": 1.1, "DD-PBE0": 0.77, "HISS": 0.82}, "that_level_with_each_form_at_−1_eV": {"searched as H⁻ on metal": {"r²SCAN": 1.45, "HSE06": 1.35, "DD-PBE0": 1.02, "HISS": 1.04, "HSE06, relaxed": 1.31}, "searched as a hydroxyl beside two trapped electrons": {"r²SCAN": 1.2, "HSE06": 1.1, "DD-PBE0": 0.77, "HISS": 0.82}}, "stable_charge_at_the_conduction_edge,_before_any_hop": {"r²SCAN": "+1", "HSE06": "+1", "DD-PBE0": "+1", "HISS": "+1"}, "those_methods_agree_on_it": true, "notes": ["At charge +1, it settled outside the places or the bonding that were searched, and the values are for where it went.", "In the first form at −1, the film doesn't go back once the defect is undone, but in r²SCAN stays 0.13 eV over where it began.", "In the second form at −1, relaxing in HSE06 led to another structure, with a move of 0.6 Å, so that has no value."], "note_on_the_runs": "A run of rough relaxations has up to four, with the time of all and the steps of the longest.", "run_times": ["rough r²SCAN relaxations of a search, in our DFT code, 65 runs (155 to 156 atoms): 69 to 2,853 s each on 4 vCPUs (AMD EPYC, AMD EPYC 9755, Intel Xeon).", "relaxations with a learned potential, and not DFT, 2 runs (156 atoms): 8 to 9 s each on one shared H100.", "r²SCAN relaxation and single point, in our DFT code, 5 runs (155 to 156 atoms): 184 to 390 s each on 8 vCPUs (AMD EPYC 9755, Intel Xeon).", "single points in HSE06, DD-PBE0, HISS, with the search for lower states, in our DFT code, 4 runs (155 to 156 atoms): 35 to 75 s each on one H100.", "HSE06 relaxation and single point, in our DFT code, 3 runs (155 to 156 atoms): 21 to 23 s each on one H100.", "r²SCAN force constants by finite differences, in our DFT code, 3 runs (156 atoms): 190 to 836 s each on 8 vCPUs (AMD EPYC 9755, Intel Xeon).", "the molecule H₂ in each method, in our DFT code (2 atoms): 46 s on one H200.", "HSE06 relaxation and single point, in our DFT code, with no result as it stopped with an error: 2 s on one H100.", "HSE06 relaxation and single point, in our DFT code (156 atoms): 701 s on 16 vCPUs (AMD EPYC).", "single points in r²SCAN, HSE06, DD-PBE0, HISS, with the search for lower states, in our DFT code (155 atoms): 114 s on one H100.", "single points in HSE06, with the search for lower states, in our DFT code (155 atoms): 34 s on one H100."]}